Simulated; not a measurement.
{"formula": "ScNiIrSi2", "space_group": "I-4m2", "property": "orbital make-up of the electronic states", "method": {"name": "r²SCAN, with Löwdin's projections of the states", "program": "our DFT code", "known_error": "In our tests on 61 crystals, our DFT code and VASP agreed within 0.05 eV on a centre and 1 point on a share nine times in ten, but another choice of orbitals often changes a share by 10 to 60% of itself, and typically moves a centre by 0.1 eV, or by 0.3 for an early metal's d and 0.7 for a metal's p."}, "notes": ["Our DFT code projects the states on free atoms' orbitals, made orthogonal by Löwdin's method, and our own script averages over energy, so counts and shares are approximate.", "A shell's centre is the mean energy of the middle 80% of its filled states, over all its element's atoms, and its marks are the means around their 10% and 90% points. Its count includes its share of the bonds, so a formally empty shell has one too.", "Energies are from the Fermi level, and states are counted down to −12 eV, or −17 for Sc 3d and Si 3p. A shell may have gaps between its marks, so its centre is a mean and needn't be a level. Weight in a distant band can pull a mark far out, and the centre too.", "Densities of states are of both spins, and are converged to about 5%, except beside narrow peaks and in dips. Those at the Fermi level are averaged over about 0.1 eV, so beside a steep edge they take in its tail.", "The rest of the states lies in shells that aren't named, such as most elements' outer s, or in no orbital, as between the atoms. Most metals' empty p shells aren't projected on, so their neighbours' counts and shares take in part of that weight.", "The d shell of Sc is wide enough to take in part of the neighbours' states, so its weight in the filled states and at the Fermi level can be too high.", "These states are calculated without spin–orbit coupling, which would split Ir 5d."], "caution": "The crystal's structure or ground state is in some doubt; see the notes after the results.", "structure": {"cell": {"a": 3.856, "c": 9.878}, "sites": [["Sc", "2a", 0, 0, 0], ["Ni", "2c", 0, 0.5, 0.25], ["Ir", "2d", 0, 0.5, 0.75], ["Si", "4e", 0, 0, 0.383]], "relaxed_in": "r²SCAN", "starting_structure": "a calculated one from the Open Quantum Materials Database"}, "values": {"filled_shells": {"Sc 3d": {"electrons_per_atom": 1.9, "centre_eV": -2.4, "lower_mark_eV": -7.0, "upper_mark_eV": -0.3}, "Ni 3d": {"electrons_per_atom": 8.9, "centre_eV": -2.66, "lower_mark_eV": -4.4, "upper_mark_eV": -1.4}, "Ir 5d": {"electrons_per_atom": 8.2, "centre_eV": -3.98, "lower_mark_eV": -6.4, "upper_mark_eV": -1.5}, "Si 3p": {"electrons_per_atom": 3.1, "centre_eV": -4.49, "lower_mark_eV": -7.6, "upper_mark_eV": -1.4}}, "states_at_the_fermi_level_per_eV_per_atom": 0.45, "mean_states_per_eV_per_atom_in_ranges_from_the_fermi_level": {"−1.5 to 0 eV": 0.44, "−0.3 to 0 eV": 0.44, "0 to 0.3 eV": 0.57, "0 to 1.5 eV": 0.48}, "shares_at_the_fermi_level_percent": {"Sc 3d": 33, "Si 3p": 20, "Ir 5d": 20, "Ni 3d": 18, "the rest": 9}, "states_at_the_fermi_level_per_eV_per_atom_of_its_element": {"Sc 3d": 0.74, "Ni 3d": 0.41, "Ir 5d": 0.44, "Si 3p": 0.22}}, "ground_state": {"method": "r²SCAN", "program": "our DFT code", "energy_above_hull_meV_per_atom": 33, "magnetic_order": "antiferromagnetic"}, "notes_on_the_results": {"notes": ["Within 1.5 eV of the Fermi level the density of states, per eV and atom and averaged over about 0.1 eV, is highest (0.72) at the lower end of that range. Within 1.5 eV of the Fermi level it is lowest (0.32) at +1.15 eV.", "The remaining notes are on the crystal's structure and ground state.", "DFT often gives a metal weak moments that the real one lacks, so this one's may not be real."]}, "run_times": {"this_property": ["Our DFT code, r²SCAN single point with density of states (10 atoms, 448 k-points, 2,352-point k-mesh for the density of states, spin-polarised): 60 s on 16 vCPUs (AMD EPYC)."]}}